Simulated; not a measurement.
{"formula": "Y2Co17", "space_group": "R-3m", "property": "surface energy and work function", "of": {"face": "(1 1 -2 0)", "terminations": ["half a plane of Co, with Co at 0.53 Å beneath it as cut", "half a plane of Co, with Y2Co5 at 1.20 Å beneath it as cut"]}, "method": {"name": "r²SCAN on a slab", "program": "dft", "known_error": "In our r²SCAN tests on four faces of Fe and Ni, work functions were 0.25 to 1.0 eV too low, and Fe's mean surface energy matched measurement; other magnets' are untested."}, "notes": ["The slab was started in the crystal's magnetic order, and no other was tried at the face.", "The surface stress is rough: in our test on one face of a metal, it went from 0.8 to 1.9 N/m with the mesh and the thickness.", "The moments are sizes, for each element's outermost atoms, however deep those lie. Each is within a sphere whose radius is about 0.4 of its atom's shortest bond, so a change in that bond at the face changes the value by that alone.", "The cut leaves half of one plane on each side, and a face that ends in a whole plane can have very different values.", "The cut breaks 41.6 Co–Co (2.37 to 2.66 Å) and 24.2 Y–Co (2.95 to 3.21 Å) bonds per nm², for the two new faces together.", "The slab's two sides differ, so its energy and stress are their means, and any pair of numbers is in the order of the terminations.", "The slab is bare and stoichiometric. A learned potential (PET-OMat) chose its cut and starting positions, from which r²SCAN relaxed it, with its middle held. A reconstruction may have been missed, and no other thickness was tried.", "The remaining notes are on the crystal's structure and ground state.", "r²SCAN can give a metal moments that are too large, or that the real one lacks, and can choose the wrong order."], "values": {"mean_surface_energy_J_per_m2": 2.26, "work_function_eV": [4.79, 3.84], "mean_tensile_surface_stress_averaged_over_directions_N_per_m": 1.5, "outer_atoms_move_out_from_slab_middle_A": [{"Co": -0.27}, {"Co": -0.19}], "moment_within_spheres_of_topmost_atoms_μB": [{"Co": 2.03}, {"Co": 2.1}], "their_moment_within_spheres_in_the_crystal_μB": [{"Co": 1.9}, {"Co": 1.9}]}, "structure": {"cell": {"a": 8.266, "c": 12.099}, "sites": [["Y", "6c", 0, 0, 0.3437], ["Co", "6c", 0, 0, 0.0943], ["Co", "9d", 0.5, 0, 0.5], ["Co", "18f", 0.2904, 0, 0], ["Co", "18h", 0.1653, 0.8347, 0.1774]], "relaxed_in": "r²SCAN", "starting_structure": "a calculated one from the Materials Project", "slab": {"atoms": 57, "thickness_A": 12.4, "surface_cell": {"a": 6.25, "b": 9.37, "gamma": 80.4}}}, "ground_state": {"method": "r²SCAN", "program": "dft", "energy_above_hull_meV_per_atom": 0, "magnetic_order": "ferromagnetic"}, "notes_on_the_results": {"notes": ["Another cut of this face gives 2.17 J/m², as the mean of its two sides."]}, "run_times": {"this_property": ["The learned potential PET-OMat, first guess at the structure, which DFT may not use (19 atoms): 8 s on 4 vCPUs (Intel Xeon).", "The learned potential PET-OMat, screening and relaxations of candidate slabs, 3 runs (at most 96 atoms): from 56 s (1 face) to 4.7 min (12 faces) on 16 vCPUs, summing to 6.6 min.", "r²SCAN relaxation in a fixed cell, 2 runs (spin-polarised, cell with vacuum): 2.6 min (38 atoms, 36 k-points, 6 steps) and 7.4 min (57 atoms, 30 k-points, 5 steps) on 16 vCPUs.", "r²SCAN relaxation in a fixed cell (76 atoms, 18 k-points, spin-polarised, cell with vacuum, 6 steps): 14 s on one H100 GPU.", "r²SCAN single point, 3 runs (spin-polarised): from 7 s (19 atoms, 891 k-points) to 10 s (38 atoms, 81 k-points, cell with vacuum) on one H100 GPU, summing to 26 s.", "r²SCAN single point, 4 runs (spin-polarised): from 3.8 min (19 atoms, 945 k-points) to 9.2 min (38 atoms, 495 k-points) on 16 vCPUs, summing to 25 min.", "r²SCAN relaxation in a fixed cell, 3 runs (57 atoms, spin-polarised, cell with vacuum): from 3.1 min (24 k-points, 6 steps) to 10 min (24 k-points, 8 steps) on 16 vCPUs, summing to 21 min.", "r²SCAN single point, 3 runs (57 atoms, spin-polarised, cell with vacuum): from 6.9 min (63 k-points) to 12 min (54 k-points) on 16 vCPUs (Intel Xeon), summing to 28 min.", "Together these used 24 vCPU-hours and 40 s of an H100.", "These runs were for 6 cuts of its faces together."]}}